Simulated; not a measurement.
{"formula": "Ca2Pd3CuAl4", "space_group": "P-4m2", "property": "orbital make-up of the electronic states", "method": {"name": "r²SCAN, with Löwdin's projections of the states", "program": "our DFT code", "known_error": "In our tests on 61 crystals, our DFT code and VASP agreed within 0.05 eV on a centre and 1 point on a share nine times in ten, but another choice of orbitals often changes a share by 10 to 60% of itself, and typically moves a centre by 0.1 eV, or by 0.3 for an early metal's d and 0.7 for a metal's p."}, "notes": ["Our DFT code projects the states on free atoms' orbitals, made orthogonal by Löwdin's method, and our own script averages over energy, so counts and shares are approximate.", "A shell's centre is the mean energy of the middle 80% of its filled states, over all its element's atoms, and its marks are the means around their 10% and 90% points. Its count includes its share of the bonds, so a formally empty shell has one too.", "Energies are from the Fermi level, and states are counted down to −12 eV, or −17 for Al 3p. A shell may have gaps between its marks, so its centre is a mean and needn't be a level. Weight in a distant band can pull a mark far out, and the centre too.", "Densities of states are of both spins, and are converged to about 5%, except beside narrow peaks and in dips. Those at the Fermi level are averaged over about 0.1 eV, so beside a steep edge they take in its tail.", "The rest of the states lies in shells that aren't named, such as most elements' outer s, or in no orbital, as between the atoms. Most metals' empty p shells aren't projected on, so their neighbours' counts and shares take in part of that weight.", "The empty d shell of Ca is projected on for the shares, and not for the counts.", "The d shell of Ca is wide enough to take in part of the neighbours' states, so its weight at the Fermi level can be too high."], "values": {"filled_shells": {"Pd 4d": {"electrons_per_atom": 9.4, "centre_eV": -3.8, "lower_mark_eV": -4.9, "upper_mark_eV": -2.6}, "Cu 3d": {"electrons_per_atom": 9.8, "centre_eV": -3.45, "lower_mark_eV": -4.3, "upper_mark_eV": -2.8}, "Al 3p": {"electrons_per_atom": 2.4, "centre_eV": -2.82, "lower_mark_eV": -5.9, "upper_mark_eV": -0.4}}, "states_at_the_fermi_level_per_eV_per_atom": 0.46, "mean_states_per_eV_per_atom_in_ranges_from_the_fermi_level": {"−1.5 to 0 eV": 0.4, "−0.3 to 0 eV": 0.44, "0 to 0.3 eV": 0.48, "0 to 1.5 eV": 0.43}, "shares_at_the_fermi_level_percent": {"Al 3p": 50, "Ca 3d": 19, "Pd 4d": 13, "Cu 3d": 2, "the rest": 17}, "states_at_the_fermi_level_per_eV_per_atom_of_its_element": {"Ca 3d": 0.44, "Pd 4d": 0.2, "Cu 3d": 0.098, "Al 3p": 0.57}}, "structure": {"cell": {"a": 4.331, "c": 9.969}, "sites": [["Ca", "2g", 0, 0.5, 0.2417], ["Pd", "1a", 0, 0, 0], ["Pd", "2g", 0, 0.5, 0.6325], ["Cu", "1b", 0.5, 0.5, 0], ["Al", "1c", 0.5, 0.5, 0.5], ["Al", "1d", 0, 0, 0.5], ["Al", "2g", 0, 0.5, 0.8817]], "relaxed_in": "r²SCAN", "starting_structure": "a calculated one from the Alexandria database"}, "ground_state": {"method": "r²SCAN", "program": "our DFT code", "energy_above_hull_meV_per_atom": 52, "magnetic_order": "none"}, "notes_on_the_results": {"notes": ["Within 1.5 eV of the Fermi level the density of states, per eV and atom and averaged over about 0.1 eV, is highest (0.49) at +0.45 eV. Within 1.5 eV of the Fermi level it is lowest (0.30) at −1.45 eV."]}, "run_times": {"this_property": ["Our DFT code, r²SCAN single point with density of states, 2 runs (10 atoms, 256 k-points, 1,575-point k-mesh for the density of states): 15 to 21 s each on 16 vCPUs (AMD EPYC).", "Of these, the runs added for the analysis of the shells (methods run: r²SCAN) used 4.0 vCPU-minutes.", "Of these, the runs added for the analysis of the Fermi level (methods run: r²SCAN) used 5.6 vCPU-minutes.", "A calculation may also rest on runs that weren't added for it."]}}